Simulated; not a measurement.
{"formula": "Nb3Te", "space_group": "Pm-3n", "property": "electric field gradients and quadrupole couplings", "method": {"name": "r²SCAN", "program": "dft", "known_error": "In our tests on 74 crystals, 83 quadrupole couplings of various elements lay typically 10% from the measured ones, and within 25% four times in five, though small ones can be far off."}, "notes": ["The gradients are for atoms at rest. Vzz is the tensor's principal value of largest size. A coupling is the size of eQVzz/h, for the isotope's tabulated quadrupole moment Q (Stone, IAEA, INDC(NDS)-0833, 2021).", "Spin–orbit coupling is left out, which can move the gradients at and beside Te. In our tests it moved some heavy elements' by next to nothing, and Bi's in Bi₂Se₃ by over half.", "The remaining notes are on the crystal's structure and ground state.", "The measured crystal that matches it was made under high pressure, and may be only metastable at normal pressure."], "structure": {"cell": {"a": 5.269}, "sites": [["Nb", "6c", 0.25, 0, 0.5], ["Te", "2a", 0, 0, 0]], "relaxed_in": "r²SCAN", "starting_structure": "a measured one from the Crystallography Open Database"}, "values": {"sites": {"Nb": {"Vzz_1e21_V_per_m2": -2.13, "asymmetry": 0.0, "Vzz_axis": "along ⟨100⟩ (towards a neighbouring Nb)", "isotope": "93Nb", "quadrupole_coupling_size_MHz": 16.5, "highest_NQR_line_MHz": 2.74}, "Te": {"Vzz_1e21_V_per_m2": 0.0}}}, "ground_state": {"method": "r²SCAN", "program": "dft", "energy_above_hull_meV_per_atom": 29, "magnetic_order": "none"}, "notes_on_the_results": {"notes": ["By Löwdin's projections, Nb's d orbitals hold 4.55 electrons, and dxy + dx²−y² − (dxz + dyz)/2 − dz² is −0.08, with z along the axis of Vzz. These counts move charge from anions to cations, so they compare only between sites with like neighbours, and to about 0.03 electron. A positive imbalance makes Vzz more positive, but uneven p orbitals, which aren't counted, often outweigh it."]}, "run_times": {"this_property": ["r²SCAN single point with electric field gradients, 2 runs (8 atoms): 6 s (1,372 k-points) and 12 s (2,916 k-points) on 4 vCPUs (AMD EPYC).", "r²SCAN single point (8 atoms, 686 k-points): 6 s on 4 vCPUs (AMD EPYC).", "Together these used 96 vCPU-seconds."]}}